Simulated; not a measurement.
{"material": "amorphous SiO₂/largely crystalline HfO₂ with an oxide layer of 50% Ca and 50% Y", "family": "dipole layers between amorphous silica and largely crystalline hafnia", "design": {"dopant": "Ca", "codopant": "Y", "share": 50}, "added_cations_1e14_per_cm2": {"Ca": 3.63, "Y": 3.63}, "method": "Learned potentials made this structure. NEP89 quenched the two films, and PET-MAD relaxed them, and then, with every mass set to 25 u, melted the middle of the stack at 5000 K, held it at 3200 K for 4.5 ps, cooled it to 1400 K in 9 ps and then to 100 K, and relaxed it. r²SCAN at 500 eV (PAW, Γ point, dipole correction) then relaxed it for up to 12 steps, towards 0.12 eV/Å. Atoms tagged 0 stayed where the potentials put them, and those tagged 2 moved as one body. The undoped stacks' and crystalline oxides' values were calculated beforehand in the DFT code, with the same PAW files. A threshold shift is the vacuum step of a blank, which is the same stack with a layer of HfO₂, less this stack's.", "check_against_measurements": "This method missed its check: for six elements, differences between mean shifts were 0.32 V off, where 0.25 was allowed and predicting no change gives 0.44. That supports a large change's direction, and not its size. The other quantities are unchecked. No measured shift was compared for Ca. Measured with Y alone, in other stacks: −0.14 V for 0.1 nm of its oxide, and −0.22 V for 0.7 nm (Zheng et al., IEEE Transactions on Electron Devices, 2022).", "limits": "There is no silicon channel, gate metal or fixed charge, and the layer was put at the interface by hand. The potentials have no explicit long-range electrostatics. PET-MAD's energies favour large dipoles more than r²SCAN's do, so it probably exaggerates differences between layers. The slab's free faces can set its gap. The melt's height is fixed by an assumed volume for each oxide, which the added thickness mostly repeats.", "note": "This is one small glass. Its step scatters from glass to glass by 0.6 to 1.2 V, depending on the layer, so only the mean of many is a prediction. A state's shares are as the DFT code divides it among the atoms, and another division would give other shares.", "zero_of_the_shifts": "The blank only adds HfO₂ to HfO₂, which should shift nothing, yet its vacuum step lies 0.26 ± 0.05 V from that of the stack with no layer, for an unknown cause. So the zero of these shifts is unsure by about that much, and those from the blank were mostly more negative than the measured ones.", "threshold_shift_of_all_cells_V": {"mean": -0.735, "standard_error": 0.08, "cells": 128, "mean_from_the_stack_with_no_layer": -0.47}, "r2SCAN": {"vacuum_step_hafnia_less_silica_eV": -1.062, "slab_gap_eV": 3.969, "highest_filled_state_shares": {"Si": 0.0, "O": 0.95, "Hf": 0.04, "Ca": 0.0, "Y": 0.0}, "lowest_empty_state_shares": {"Si": 0.0, "O": 0.41, "Hf": 0.59, "Ca": 0.0, "Y": 0.01}, "threshold_shift_V": -0.205, "largest_force_left_eV_per_angstrom": 0.37, "dopants": {"Ca": {"effective_coordination_number": 4.88, "oxygen_bond_angstrom": 2.332, "share_of_its_oxygens_on_Si": 0.59, "share_of_its_oxygens_on_Hf": 0.59}, "Y": {"effective_coordination_number": 4.91, "oxygen_bond_angstrom": 2.245, "share_of_its_oxygens_on_Si": 0.26, "share_of_its_oxygens_on_Hf": 0.79}}, "Si_O_Si_bridges": 41, "oxygens_on_one_Si": 14, "O_O_bonds": 0}, "structure_from_the_learned_potentials": {"cell_angstrom": [10.5, 10.5, 29.0], "elements": "Si O Si O O O O O O Si O O Si O O O Si O O O Si O O O Si O O O O O Si O Si Si Si Si Si Si O O O O O Si Si O O O Si O O Si O Si Si O O Si O Si O O O O Si O O O O O Si O O O O Hf O O O O Hf O O Hf O Hf Hf O O O O O Hf O Hf O Hf O Hf Hf Hf O Hf O Hf O Hf O Hf O O Hf O O Hf O Hf O O O O O O Hf Hf Hf Hf O O O O Hf O O O O O O O O O Hf O O O O O O O Ca Y Y O O Y Ca Ca Y O Ca O O", "tags": "110101100111101110000000111110101111000111001001001010011001101110010001122221121222121211112112111212122211222112112211121112211222222211112212111111111111111111", "positions_angstrom": [[9.035, 5.562, 11.201], [5.255, 5.906, 14.941], [9.562, 9.841, 6.576], [0.348, 8.387, 11.723], [8.583, 8.67, 5.968], [9.804, 4.524, 10.212], [10.265, 2.828, 12.053], [3.155, 3.699, 8.132], [9.185, 4.072, 5.872], [3.547, 4.8, 11.633], [1.185, 10.075, 9.822], [8.8, 2.049, 9.928], [8.059, 8.118, 9.693], [2.905, 9.26, 7.864], [2.832, 7.982, 10.119], [6.407, 2.967, 10.473], [2.67, 9.401, 9.484], [1.441, 1.63, 7.567], [7.373, 2.01, 6.051], [2.531, 6.176, 7.582], [7.741, 3.559, 6.503], [5.068, 5.57, 7.861], [2.299, 7.861, 5.641], [6.284, 1.317, 8.323], [10.084, 2.95, 10.429], [1.062, 2.755, 9.781], [9.141, 9.315, 9.905], [2.684, 3.547, 12.144], [7.527, 9.228, 13.201], [8.574, 0.166, 7.593], [6.546, 9.309, 11.969], [7.752, 3.458, 8.158], [4.546, 0.061, 11.519], [7.288, 2.361, 9.262], [6.503, 3.821, 11.86], [7.799, 2.695, 14.454], [7.122, 0.737, 7.066], [2.515, 6.272, 5.964], [0.587, 4.054, 7.587], [3.776, 10.442, 10.12], [6.783, 2.905, 13.178], [3.367, 5.259, 10.038], [2.121, 0.061, 5.663], [1.067, 1.28, 5.998], [1.681, 6.878, 16.248], [4.037, 5.784, 5.487], [10.129, 0.573, 5.664], [10.099, 0.287, 11.923], [3.575, 5.255, 8.416], [0.416, 9.106, 7.088], [7.649, 4.949, 11.733], [7.108, 8.424, 6.667], [10.022, 5.966, 12.395], [5.492, 5.781, 6.301], [1.964, 9.177, 6.538], [6.884, 8.259, 10.792], [6.179, 0.284, 11.328], [1.657, 3.068, 8.304], [7.347, 8.009, 8.227], [10.234, 1.489, 12.971], [8.833, 6.758, 10.109], [6.373, 9.893, 6.508], [2.931, 6.092, 12.402], [5.111, 4.619, 11.988], [10.485, 9.636, 10.816], [0.985, 2.749, 5.289], [1.237, 5.369, 5.416], [7.208, 1.916, 15.75], [6.233, 7.219, 6.035], [6.572, 4.59, 5.975], [0.334, 4.105, 5.986], [4.893, 9.056, 12.298], [0.28, 6.954, 20.113], [2.22, 8.157, 21.89], [0.457, 3.224, 23.705], [3.969, 7.043, 22.177], [5.714, 5.637, 21.691], [4.044, 4.387, 19.739], [2.059, 0.604, 17.585], [7.473, 0.417, 23.642], [3.939, 1.586, 17.376], [3.965, 3.228, 23.704], [0.463, 0.414, 23.648], [3.962, 1.792, 22.179], [8.369, 4.125, 14.901], [0.469, 7.04, 22.184], [9.411, 5.53, 19.594], [7.46, 3.226, 23.701], [7.481, 1.592, 19.925], [2.771, 3.189, 17.699], [0.863, 1.872, 20.051], [3.77, 1.484, 19.873], [9.211, 4.376, 23.278], [3.849, 1.465, 15.443], [5.5, 5.72, 19.584], [2.207, 0.38, 21.694], [8.788, 10.434, 19.616], [9.344, 6.267, 17.78], [7.24, 2.228, 17.897], [2.21, 4.375, 23.279], [1.9, 0.208, 19.55], [5.712, 2.908, 21.884], [9.378, 8.0, 16.689], [3.961, 5.667, 23.645], [0.458, 1.79, 22.176], [3.975, 8.475, 23.705], [9.5, 4.575, 16.468], [0.197, 9.677, 19.413], [5.714, 4.377, 23.273], [7.468, 8.476, 23.703], [5.719, 8.16, 21.882], [5.355, 10.207, 19.711], [8.841, 0.78, 17.774], [9.212, 5.636, 21.698], [2.26, 3.489, 19.583], [0.624, 4.5, 19.28], [9.222, 9.628, 23.274], [9.222, 8.158, 21.89], [4.152, 7.037, 20.081], [3.876, 1.033, 12.562], [5.671, 6.072, 17.622], [0.473, 8.473, 23.711], [0.483, 5.864, 15.738], [6.49, 7.072, 16.071], [2.936, 2.243, 13.839], [7.464, 1.792, 22.172], [5.721, 9.625, 23.274], [7.471, 6.28, 20.04], [3.507, 9.383, 19.397], [5.716, 0.383, 21.691], [7.46, 5.669, 23.651], [7.468, 7.043, 22.178], [3.965, 0.417, 23.647], [2.21, 2.904, 21.893], [9.217, 0.383, 21.687], [2.205, 5.632, 21.695], [8.352, 3.882, 18.102], [7.582, 8.579, 17.131], [8.414, 6.901, 15.313], [7.167, 9.363, 19.794], [0.463, 5.665, 23.656], [2.22, 9.626, 23.279], [5.669, 0.527, 17.95], [9.211, 2.91, 21.885], [1.04, 1.448, 13.962], [2.911, 3.982, 14.789], [5.528, 8.534, 15.228], [1.002, 8.034, 17.182], [9.727, 9.524, 15.411], [1.284, 5.096, 13.7], [4.147, 4.671, 16.481], [0.187, 0.888, 16.349], [5.438, 3.074, 17.481], [0.01, 2.972, 16.328], [2.168, 7.42, 19.149], [7.182, 10.124, 15.385], [9.463, 8.083, 13.465], [4.187, 7.429, 13.81], [8.954, 1.599, 13.97], [1.324, 6.681, 10.718], [2.724, 6.209, 17.309], [2.342, 7.34, 14.864]]}, "structure_after_r2SCAN": {"cell_angstrom": [10.5, 10.5, 29.0], "elements": "Si O Si O O O O O O Si O O Si O O O Si O O O Si O O O Si O O O O O Si O Si Si Si Si Si Si O O O O O Si Si O O O Si O O Si O Si Si O O Si O Si O O O O Si O O O O O Si O O O O Hf O O O O Hf O O Hf O Hf Hf O O O O O Hf O Hf O Hf O Hf Hf Hf O Hf O Hf O Hf O Hf O O Hf O O Hf O Hf O O O O O O Hf Hf Hf Hf O O O O Hf O O O O O O O O O Hf O O O O O O O Ca Y Y O O Y Ca Ca Y O Ca O O", "tags": "110101100111101110000000111110101111000111001001001010011001101110010001122221121222121211112112111212122211222112112211121112211222222211112212111111111111111111", "positions_angstrom": [[8.929, 5.583, 11.018], [5.084, 5.911, 14.711], [9.562, 9.841, 6.576], [0.283, 8.461, 11.663], [8.583, 8.67, 5.968], [9.685, 4.472, 10.121], [10.162, 2.857, 12.039], [3.155, 3.699, 8.132], [9.185, 4.072, 5.872], [3.423, 4.79, 11.578], [1.179, 10.153, 9.795], [8.725, 2.011, 9.928], [8.097, 8.138, 9.651], [2.905, 9.26, 7.864], [2.839, 8.106, 10.206], [6.315, 3.028, 10.39], [2.661, 9.477, 9.471], [1.441, 1.63, 7.567], [7.373, 2.01, 6.051], [2.531, 6.176, 7.582], [7.741, 3.559, 6.503], [5.068, 5.57, 7.861], [2.299, 7.861, 5.641], [6.284, 1.317, 8.323], [10.008, 2.925, 10.391], [0.99, 2.74, 9.755], [9.164, 9.34, 9.762], [2.561, 3.484, 11.916], [7.402, 9.415, 13.213], [8.574, 0.166, 7.593], [6.539, 9.382, 11.907], [7.752, 3.458, 8.158], [4.595, 0.157, 11.356], [7.243, 2.367, 9.251], [6.41, 3.925, 11.743], [7.694, 2.72, 14.364], [7.122, 0.737, 7.066], [2.515, 6.272, 5.964], [0.587, 4.054, 7.587], [3.769, 10.566, 9.992], [6.817, 3.033, 13.022], [3.324, 5.336, 10.007], [2.121, 0.061, 5.663], [1.067, 1.28, 5.998], [1.506, 6.724, 15.926], [4.037, 5.784, 5.487], [10.129, 0.573, 5.664], [9.903, 0.338, 11.778], [3.575, 5.255, 8.416], [0.416, 9.106, 7.088], [7.467, 5.121, 11.496], [7.108, 8.424, 6.667], [9.878, 6.005, 12.228], [5.492, 5.781, 6.301], [1.964, 9.177, 6.538], [7.037, 8.235, 10.872], [6.227, 0.286, 11.104], [1.657, 3.068, 8.304], [7.347, 8.009, 8.227], [10.088, 1.462, 12.903], [8.903, 6.764, 9.901], [6.373, 9.893, 6.508], [2.735, 6.033, 12.357], [4.981, 4.622, 11.963], [10.443, 9.695, 10.735], [0.985, 2.749, 5.289], [1.237, 5.369, 5.416], [6.833, 2.01, 15.535], [6.233, 7.219, 6.035], [6.572, 4.59, 5.975], [0.334, 4.105, 5.986], [4.875, 9.158, 12.17], [-0.32, 6.666, 19.727], [1.637, 7.768, 21.486], [-0.126, 2.835, 23.301], [3.386, 6.654, 21.773], [5.132, 5.248, 21.287], [3.289, 4.083, 19.521], [1.833, 0.333, 17.26], [6.89, 0.028, 23.238], [3.609, 1.409, 17.161], [3.382, 2.839, 23.299], [-0.12, 0.026, 23.244], [3.38, 1.404, 21.774], [8.381, 4.054, 14.912], [-0.114, 6.652, 21.779], [8.734, 5.323, 19.192], [6.878, 2.838, 23.297], [7.012, 1.252, 19.567], [2.438, 2.998, 17.318], [0.365, 1.55, 19.564], [3.28, 1.054, 19.507], [8.628, 3.987, 22.874], [3.79, 1.593, 15.231], [4.931, 5.196, 19.208], [1.624, -0.009, 21.289], [8.113, 10.019, 19.06], [8.74, 6.05, 17.369], [6.904, 2.14, 17.681], [1.628, 3.986, 22.874], [1.409, -0.226, 19.144], [5.13, 2.519, 21.479], [9.192, 7.866, 16.51], [3.378, 5.278, 23.24], [-0.124, 1.401, 21.772], [3.392, 8.087, 23.301], [9.639, 4.319, 16.468], [-0.42, 9.514, 18.622], [5.131, 3.988, 22.868], [6.886, 8.087, 23.299], [5.136, 7.771, 21.478], [4.75, 9.813, 19.338], [8.268, 0.618, 17.332], [8.629, 5.247, 21.293], [1.633, 3.17, 19.066], [0.281, 4.514, 18.452], [8.639, 9.24, 22.87], [8.64, 7.769, 21.486], [3.708, 6.624, 19.681], [4.016, 1.184, 12.394], [5.352, 5.826, 17.362], [-0.109, 8.084, 23.306], [0.288, 5.722, 15.422], [6.266, 6.991, 15.962], [2.786, 2.173, 13.608], [6.881, 1.403, 21.768], [5.139, 9.236, 22.869], [6.884, 5.958, 19.658], [2.927, 8.93, 19.085], [5.133, -0.005, 21.287], [6.877, 5.28, 23.246], [6.886, 6.654, 21.773], [3.383, 0.028, 23.242], [1.627, 2.515, 21.489], [8.634, -0.006, 21.283], [1.622, 5.243, 21.291], [8.182, 3.621, 17.995], [7.505, 8.556, 17.185], [8.063, 7.093, 15.036], [6.526, 8.992, 19.557], [-0.12, 5.276, 23.251], [1.637, 9.237, 22.874], [5.248, 0.248, 17.637], [8.628, 2.522, 21.481], [0.957, 1.304, 13.756], [2.634, 3.923, 14.48], [5.294, 8.495, 15.234], [0.762, 7.679, 17.03], [9.62, 9.341, 15.223], [0.925, 4.841, 13.381], [3.993, 4.439, 16.061], [-0.157, 0.584, 16.299], [5.089, 3.021, 17.599], [-0.051, 2.649, 16.127], [1.699, 6.674, 18.849], [6.922, 10.108, 15.406], [9.261, 8.093, 13.312], [4.002, 7.502, 13.678], [8.83, 1.57, 13.931], [1.276, 6.784, 10.661], [2.548, 5.914, 16.876], [2.13, 7.465, 14.669]]}, "run_times": ["melt and quench of 2 cells with the learned potential PET-MAD, 64 runs (162 atoms): 2,284 to 5,014 s each on 4 vCPUs (AMD EPYC, Intel Xeon).", "r²SCAN relaxation, 128 runs (162 atoms): 101 to 951 s each on 16 vCPUs (AMD EPYC, Intel Xeon).", "HSE06 single point, 4 runs (162 atoms): 421 to 576 s each on 16 vCPUs (AMD EPYC)."]}